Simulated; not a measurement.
{"material": "Gd on AlN(0001)", "family": "contacts to nitride semiconductors", "design": {"semiconductor": "AlN", "face": "(0001)", "contact": "Gd"}, "name": "Gd on AlN(0001)", "semiconductor": "AlN", "semiconductor_face": "(0001)", "contact": "Gd", "contact_structure": "hcp", "contact_space_group": "P6_3/mmc", "spin": "none, so any magnetic order is left out", "terminating_element": null, "segregated_element": null, "method": "Periodic cells of alternating semiconductor and contact, each with two interfaces and its own orientation of the contact, which takes the strain. The learned potential PET-MAD chose each cell's endings and arrangement. Our DFT code then relaxed all but the semiconductor's middle in r²SCAN (PAW, 480 eV). That build's own runs of the bulk crystals set its energies and levels against tables of the crystals' lattices, energies of formation and HSE06 band edges. Those tables and the comparison with measurements were made beforehand, with older builds of our DFT code. A barrier joins r²SCAN's Fermi level to the bulk's HSE06 band edges through the electrostatic potential in that middle, with spin–orbit coupling in the valence edge. It is the named face's, and the interface energy is the mean of that face's and the opposite one's. The interface energy is against the bulk semiconductor and the strained contact, whose strain energy is the learned potential's, at the chemical potentials given, which are in the middle of any range that is left free, and against the pure element for any added atoms. That with no reservoir has each cell at the potentials that favour it least, of those that the two crystals allow. A relaxation has settled once its forces are under 0.12 eV/Å and the next step promises under 0.03 eV, or once they are under 0.35 eV/Å and two steps have gained under 0.03 eV.", "check_against_measurements": {"summary": "This method failed its comparison with measurements on such contacts. Against published electron barriers of 13 contacts on GaN and AlN, it was 1.16 eV off (root mean square), though studies of n-type and p-type layers differ by more than that among themselves. Within one study, the difference between two contacts was 1.00 eV off, which is worse than the 0.42 eV of predicting none. AlGaN₂, BN, most compounds and interface energies are unchecked. That comparison came before the search was made to favour stoichiometric faces, and a rerun of most of its cases was still worse than predicting none. The calculated gaps of GaN and AlN are 3.15 and 5.61 eV, against a measured 3.43 (Liu et al., MRS Proceedings) and 6.02 (Physical Review B 82, 075208, 2010). So these values are this method's, and aren't known to be a real contact's.", "properties": {}}, "notes": ["on this polar face the barrier is rough, as the potential's slope in the semiconductor's middle is followed in a straight line to the face", "the 4f electrons of Gd are held in the core, as for a trivalent atom", "every interface is clean and at 0 K; the search lets the outer 3 to 4 Å of each crystal mix, which for a reactive metal can take up most or all of the contact, as that may be only 11 Å thick", "the search is short and can miss the lowest arrangement, and the barriers have no image lowering or band bending", "the k-mesh is shifted to leave out the zone's centre, so states at a band's very edge aren't sampled; a negative barrier means that the Fermi level lies in the band, and its size is rough", "VASP supplied the band edges' small steps from the k-mesh to the true extrema, and the spin–orbit shift", "the learned potential was given Y in place of Gd", "in choosing the cells, any more or less N than a stoichiometric face has was priced at whichever end of the semiconductor's range of chemical potentials favours it least", "the search could add or remove outer atoms, so the element that meets the contact needn't be the one that usually ends this face"], "caution": "Some of these results are doubtful; see the notes after them.", "electron_barrier_eV": 1.24, "hole_barrier_eV": 4.37, "hse06_band_gap_eV": 5.61, "interface_energy_J_per_m2": -0.36, "interface_energy_with_no_reservoir_J_per_m2": 1.21, "values_are": "means over the cells", "cells_without_a_result": 0, "barrier_standard_error_eV": 0.27, "barrier_standard_error_is": "from the 0.27 eV by which such a contact's cells usually scatter", "chemical_potentials_against_the_elements_eV": {"Al": -1.63, "N": -1.63, "Gd": 0.0}, "cells": [{"contact_face": "(0001)", "contact_strains_percent": [-2.2, -2.2], "area_angstrom2": 33.4, "formula": "Al36Gd15N40", "electron_barrier_eV": 1.24, "hole_barrier_eV": 4.37, "interface_energy_J_per_m2": -0.36, "rough_electron_barrier_at_the_opposite_face_eV": 2.49, "k_mesh": [6, 6, 1], "largest_force_eV_per_angstrom": 0.062, "relaxation_settled": true, "thickest_mixed_layer_angstrom": 1.5, "contact_atoms": 15, "contact_atoms_over_3.6_angstrom_from_the_semiconductors": 6, "structure_from_the_learned_potential": {"lattice_angstrom": [[6.212, 0.0, 0.0], [-3.106, 5.38, 0.0], [-2.352, 0.885, 37.47]], "species": ["Gd", "Gd", "Gd", "N", "Gd", "Gd", "Gd", "N", "N", "N", "N", "Al", "Al", "Al", "Al", "N", "N", "N", "N", "Al", "Al", "Al", "Al", "N", "N", "N", "N", "Al", "Al", "Al", "Al", "N", "N", "N", "N", "Al", "Al", "Al", "Al", "N", "N", "N", "N", "Al", "Al", "Al", "Al", "N", "N", "N", "N", "Al", "Al", "Al", "Al", "N", "N", "N", "N", "Al", "Al", "Al", "Al", "N", "N", "N", "N", "Al", "Al", "Al", "Al", "N", "N", "N", "Al", "N", "Al", "Al", "Al", "N", "N", "N", "Gd", "Gd", "Gd", "Gd", "Gd", "Gd", "Gd", "Gd", "Gd"], "cartesian_positions_angstrom": [[4.917, 0.096, -15.227], [1.949, 1.845, -15.179], [-1.34, 3.478, -15.162], [3.894, 1.792, -13.64], [2.929, 0.05, -12.501], [-0.36, 1.704, -12.376], [2.964, 3.47, -12.167], [6.199, 0.005, -10.403], [4.655, 2.674, -10.399], [1.566, 2.688, -10.367], [3.095, 0.002, -10.271], [-1.556, 4.481, -9.684], [1.532, 4.5, -9.67], [3.109, 1.769, -9.646], [0.025, 1.793, -9.617], [-1.562, 4.476, -7.802], [1.555, 4.481, -7.793], [3.108, 1.796, -7.779], [0.002, 1.794, -7.769], [-0.004, 5.375, -7.174], [3.104, 5.37, -7.16], [4.654, 2.694, -7.156], [1.561, 2.696, -7.156], [-0.0, -0.001, -5.282], [-1.552, 2.689, -5.28], [3.104, -0.002, -5.289], [1.553, 2.69, -5.28], [1.551, 4.483, -4.669], [3.106, 1.791, -4.67], [-1.553, 4.483, -4.668], [0.0, 1.792, -4.669], [1.553, 4.483, -2.781], [3.106, 1.793, -2.781], [-1.553, 4.483, -2.781], [0.0, 1.793, -2.781], [0.0, 0.0, -2.193], [-1.553, 2.69, -2.193], [3.106, 0.0, -2.193], [1.553, 2.69, -2.193], [0.0, 0.0, -0.294], [-1.553, 2.69, -0.294], [3.106, 0.0, -0.294], [1.553, 2.69, -0.294], [1.553, 4.483, 0.294], [3.106, 1.793, 0.294], [-1.553, 4.483, 0.294], [0.0, 1.793, 0.294], [1.553, 4.483, 2.193], [3.106, 1.793, 2.193], [-1.553, 4.483, 2.193], [0.0, 1.793, 2.193], [0.0, 0.0, 2.781], [-1.553, 2.69, 2.781], [3.106, 0.0, 2.781], [1.553, 2.69, 2.781], [0.004, -0.011, 4.707], [-1.545, 2.7, 4.708], [3.094, 0.002, 4.707], [1.553, 2.69, 4.67], [1.544, 4.47, 5.244], [3.099, 1.808, 5.242], [-1.553, 4.484, 5.288], [0.016, 1.792, 5.243], [3.106, 1.834, 7.139], [0.035, 1.775, 7.14], [1.521, 4.464, 7.141], [-1.552, 4.483, 7.331], [4.697, 2.606, 7.709], [3.161, 0.076, 7.71], [6.122, 0.011, 7.71], [1.554, 2.691, 7.801], [-1.428, 2.646, 9.624], [3.084, 0.128, 9.624], [3.007, 5.295, 9.623], [-1.552, 4.483, 9.522], [1.553, 2.692, 9.72], [3.182, 1.943, 10.353], [0.091, 1.654, 10.353], [1.388, 4.476, 10.355], [3.528, 2.534, 12.164], [0.428, 1.06, 12.165], [0.704, 4.482, 12.166], [-1.554, 4.487, 12.702], [1.553, 2.693, 13.16], [4.659, 0.9, 13.172], [2.594, 0.87, 16.422], [-0.523, 2.71, 16.424], [2.628, 4.489, 16.42], [1.565, 2.699, 19.26], [-1.544, 4.486, 19.296], [4.678, 0.901, 19.301]]}, "structure_relaxed_in_r2scan": {"lattice_angstrom": [[6.212, 0.0, 0.0], [-3.106, 5.38, 0.0], [-2.408, 0.868, 37.54]], "species": ["Gd", "Gd", "Gd", "N", "Gd", "Gd", "Gd", "N", "N", "N", "N", "Al", "Al", "Al", "Al", "N", "N", "N", "N", "Al", "Al", "Al", "Al", "N", "N", "N", "N", "Al", "Al", "Al", "Al", "N", "N", "N", "N", "Al", "Al", "Al", "Al", "N", "N", "N", "N", "Al", "Al", "Al", "Al", "N", "N", "N", "N", "Al", "Al", "Al", "Al", "N", "N", "N", "N", "Al", "Al", "Al", "Al", "N", "N", "N", "N", "Al", "Al", "Al", "Al", "N", "N", "N", "Al", "N", "Al", "Al", "Al", "N", "N", "N", "Gd", "Gd", "Gd", "Gd", "Gd", "Gd", "Gd", "Gd", "Gd"], "cartesian_positions_angstrom": [[4.951, 0.079, -15.239], [1.961, 1.817, -15.225], [-1.32, 3.456, -15.198], [3.92, 1.803, -13.726], [2.955, 0.041, -12.502], [-0.339, 1.674, -12.399], [2.941, 3.456, -12.269], [6.204, 0.012, -10.326], [4.66, 2.674, -10.329], [1.564, 2.69, -10.302], [3.096, -0.0, -10.206], [-1.565, 4.478, -9.689], [1.544, 4.495, -9.675], [3.11, 1.781, -9.652], [0.024, 1.798, -9.614], [-1.562, 4.476, -7.767], [1.557, 4.483, -7.758], [3.108, 1.798, -7.748], [0.002, 1.795, -7.737], [-0.004, 5.375, -7.192], [3.106, 5.372, -7.172], [4.655, 2.694, -7.167], [1.56, 2.697, -7.169], [0.0, -0.0, -5.267], [-1.552, 2.69, -5.265], [3.104, -0.001, -5.276], [1.554, 2.691, -5.266], [1.551, 4.484, -4.687], [3.106, 1.791, -4.687], [-1.552, 4.484, -4.685], [0.001, 1.793, -4.685], [1.553, 4.483, -2.781], [3.106, 1.793, -2.781], [-1.553, 4.483, -2.781], [0.0, 1.793, -2.781], [0.0, 0.0, -2.193], [-1.553, 2.69, -2.193], [3.106, 0.0, -2.193], [1.553, 2.69, -2.193], [0.0, 0.0, -0.294], [-1.553, 2.69, -0.294], [3.106, 0.0, -0.294], [1.553, 2.69, -0.294], [1.553, 4.483, 0.294], [3.106, 1.793, 0.294], [-1.553, 4.483, 0.294], [0.0, 1.793, 0.294], [1.553, 4.483, 2.193], [3.106, 1.793, 2.193], [-1.553, 4.483, 2.193], [0.0, 1.793, 2.193], [0.0, 0.0, 2.781], [-1.553, 2.69, 2.781], [3.106, 0.0, 2.781], [1.553, 2.69, 2.781], [0.002, -0.01, 4.692], [-1.544, 2.697, 4.693], [3.097, 0.004, 4.692], [1.553, 2.691, 4.666], [1.543, 4.474, 5.258], [3.103, 1.807, 5.257], [-1.553, 4.484, 5.296], [0.014, 1.79, 5.258], [3.11, 1.83, 7.145], [0.03, 1.774, 7.146], [1.521, 4.469, 7.147], [-1.552, 4.484, 7.267], [4.698, 2.628, 7.737], [3.142, 0.066, 7.737], [6.139, 0.0, 7.736], [1.554, 2.691, 7.82], [-1.428, 2.652, 9.627], [3.08, 0.129, 9.627], [3.01, 5.295, 9.627], [-1.552, 4.485, 9.695], [1.554, 2.692, 9.718], [3.18, 1.946, 10.386], [0.096, 1.656, 10.387], [1.387, 4.472, 10.386], [3.532, 2.532, 12.164], [0.429, 1.063, 12.166], [0.708, 4.484, 12.164], [-1.55, 4.484, 12.87], [1.556, 2.693, 13.248], [4.661, 0.899, 13.262], [2.554, 0.815, 16.544], [-0.574, 2.671, 16.546], [2.594, 4.442, 16.547], [1.531, 2.651, 19.349], [-1.575, 4.441, 19.364], [4.634, 0.852, 19.363]]}}], "notes_on_the_results": {"notes": ["in cell 1 the two interfaces together hold much more N than the semiconductor's formula gives, as the search could add and remove atoms; a real contact with less N to draw on could have another barrier", "a negative interface energy may mean that the two crystals gain by reacting, or may come from where a free chemical potential was put in its range. The barrier is that of the arrangements found, and another search could give a different one", "the search could add or remove atoms at the chemical potentials given, as if from a reservoir, and the interface energy includes what that gained; had the two crystals been their only source, with pure elements left over, the same cells would give 1.21 J/m², or less if those elements reacted in turn", "the bulk lattices, and any relaxation that isn't's, with its printed forces, are from older builds, which hold a lanthanide's 4f shell in the core by other PAW files: pslibrary's, with an added f projector"]}, "run_times": ["structure search with the learned potential PET-MAD (91 atoms): 495 s on 16 vCPUs (AMD EPYC).", "r²SCAN relaxation in our DFT code (91 atoms): 758 s on 16 vCPUs (AMD EPYC).", "r²SCAN single point of a contact's cell in our DFT code (91 atoms): 121 s on 16 vCPUs (Intel Xeon).", "r²SCAN single point of the bulk semiconductor in our DFT code (4 atoms): 5 s on 16 vCPUs (Intel Xeon).", "r²SCAN single points of the bulk references in our DFT code, 2 runs (2 to 4 atoms): 5 to 6 s each on 8 vCPUs (AMD EPYC).", "r²SCAN single points of the bulk references in our DFT code, 2 runs (1 to 2 atoms): 4 to 7 s each on 16 vCPUs (AMD EPYC)."]}